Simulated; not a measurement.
{"formula": "Hf4ZnN2", "space_group": "Cmcm", "property": "electric field gradients and quadrupole couplings", "method": {"name": "r²SCAN", "program": "dft", "known_error": "In our tests on 74 crystals, 83 quadrupole couplings of various elements lay typically 10% from the measured ones, and within 25% four times in five, though small ones can be far off."}, "notes": ["The gradients are for atoms at rest. Vzz is the tensor's principal value of largest size. A coupling is the size of eQVzz/h, for the isotope's tabulated quadrupole moment Q (Stone, IAEA, INDC(NDS)-0833, 2021). A site's number counts its element's sites in the structure's order.", "Spin–orbit coupling is left out, which can move the gradients at and beside Hf. In our tests it moved some heavy elements' by next to nothing, and Bi's in Bi₂Se₃ by over half."], "caution": "Some of these results are doubtful; see the notes after them.", "structure": {"cell": {"a": 3.303, "b": 11.042, "c": 11.413}, "sites": [["Hf", "4a", 0, 0, 0], ["Hf", "4c", 0, 0.4229, 0.25], ["Hf", "8f", 0, 0.2618, 0.6072], ["Zn", "4c", 0, 0.1107, 0.25], ["N", "8f", 0, 0.3668, 0.0611]], "relaxed_in": "r²SCAN", "starting_structure": "a calculated one from the Alexandria database"}, "values": {"sites": {"Hf1": {"Vzz_1e21_V_per_m2": 7.82, "asymmetry": 0.26, "isotope": "177Hf", "quadrupole_coupling_size_MHz": 637, "highest_NQR_line_MHz": 136}, "Hf2": {"Vzz_1e21_V_per_m2": 16.0, "asymmetry": 0.23, "isotope": "177Hf", "quadrupole_coupling_size_MHz": 1304, "highest_NQR_line_MHz": 278}, "Hf3": {"Vzz_1e21_V_per_m2": -9.66, "asymmetry": 0.26, "isotope": "177Hf", "quadrupole_coupling_size_MHz": 787, "highest_NQR_line_MHz": 167}, "Zn": {"Vzz_1e21_V_per_m2": 2.9, "asymmetry": 0.1, "isotope": "67Zn", "quadrupole_coupling_size_MHz": 8.57, "highest_NQR_line_MHz": 2.56}, "N": {"Vzz_1e21_V_per_m2": -0.92, "asymmetry": 0.83, "Vzz_axis": "towards a neighbouring Hf", "isotope": "14N", "quadrupole_coupling_size_MHz": 0.457, "highest_NQR_line_MHz": 0.437}}}, "ground_state": {"method": "r²SCAN", "program": "dft", "energy_above_hull_meV_per_atom": 10, "magnetic_order": "none"}, "notes_on_the_results": {"notes": ["By Löwdin's projections, N's p orbital along the axis of Vzz holds 1.42 electrons, and the two across it 1.40 each on average. These counts move charge from anions to cations, so they compare only between sites with like neighbours, and to about 0.03 electron. In our tests an imbalance of under 0.2 electron followed the gradient poorly.", "At Hf1, Hf2, Hf3 and Zn, a coarser mesh of k-points may change the gradient by up to a quarter, or by 0.04 × 10²¹ V/m² where it is small.", "Where the asymmetry is near 1, Vzz's sign and axis say little."]}, "run_times": {"this_property": ["r²SCAN single point with electric field gradients, 2 runs (14 atoms): 22 s (450 k-points) and 38 s (882 k-points) on 16 vCPUs (AMD EPYC).", "r²SCAN single point (14 atoms, 450 k-points): 28 s on 16 vCPUs (AMD EPYC).", "Together these used 23 vCPU-minutes."]}}